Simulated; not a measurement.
{"formula": "Ca2PdSi3", "space_group": "Fmmm", "property": "Bader charges", "method": {"name": "r²SCAN, with Bader's analysis of the density", "program": "our DFT code", "known_error": "In our tests on over 100 crystals, our DFT code's and VASP's mean charges of an element differed by 0.01 e in the median, and by about 0.3 e at most, in perchlorates, where our DFT code's match a calculation with all the electrons."}, "notes": ["A Bader charge is not an oxidation state: in a salt it's usually smaller, and in an alloy it also counts how the atoms share the space.", "Our own script averages the atoms' charges, and gives any maximum of the density on a bond between two like atoms of a non-metal or metalloid to those atoms.", "Electrons between the atoms, as in an electride, count as an atom's unless the density has a maximum there."], "structure": {"cell": {"a": 8.188, "b": 8.584, "c": 14.185}, "sites": [["Ca", "8f", 0.25, 0.25, 0.25], ["Ca", "8h", 0, 0.2461, 0], ["Pd", "8i", 0, 0, 0.1672], ["Si", "8i", 0, 0, 0.3345], ["Si", "16n", 0.2484, 0, 0.4171]], "relaxed_in": "r²SCAN", "starting_structure": "a calculated one from the Open Quantum Materials Database"}, "values": {"mean_charges_e": {"Ca": 1.42, "Pd": -1.2, "Si": -0.55}, "mean_basin_volumes_Å3": {"Ca": 13.9, "Pd": 26.3, "Si": 23.5}}, "ground_state": {"method": "r²SCAN", "program": "our DFT code", "energy_above_hull_meV_per_atom": 13, "magnetic_order": "none"}, "notes_on_the_results": {"notes": ["The remaining notes are on the crystal's structure and ground state.", "The crystal lies 13 meV per atom above another structure of this formula, one built by analogy with a form of Ca₂PdGe₃, in space group P6/mmm."]}, "run_times": {"this_property": ["Our DFT code, r²SCAN single point with Bader charges (12 atoms, 360 k-points): 9 s on 16 vCPUs (AMD EPYC)."]}}